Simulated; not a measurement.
{"formula": "CuZn3InS5", "space_group": "P1", "property": "point defect", "of": {"defect": "Zn on In's site", "site": ["In", "1a", 0.499, 0.0616, 0.7994]}, "method": {"name": "r²SCAN supercell at one k-point, searched from several starting structures in PBEsol, corrected for its size, and set against HSE06's band edges", "program": "VASP 6.6.1, with our DFT code for the band edges and the permittivity, and pydefect 0.10.1 for the correction"}, "notes": ["Charges from +1 to −1 were calculated, in a supercell of 80 atoms whose images lie 12.0 Å apart. There, at one mean-value k-point, away from Γ, VASP relaxed eleven defect structures with PBEsol, and then, with r²SCAN, the best at each charge that the defect held. A relaxation stops, often at its first step in the second functional, once it is predicted to gain under 4 meV more in the first or 8 meV in the second, and that gain is counted. One that runs out of steps may have up to 50 meV left. The size correction (after Kumagai and Oba) uses a static permittivity of 8.9 to 9.6 by axis. Of two sites it is on the one that is lowest at a charge of −1, by 0.13 eV in PBEsol. Its other charges were started only there, and on another site its levels may differ.", "Only the nearest neighbours are listed, so longer bonds may be left out.", "The remaining notes are on the crystal's structure and ground state.", "r²SCAN puts Cu's and Ag's filled d levels too high, so such a compound's gap is typically 0.6 to 1.1 eV too narrow, and can close."], "caution": "Some of these results are doubtful; see the notes after them.", "structure": {"cell": {"a": 6.321, "b": 6.658, "c": 10.172, "alpha": 109.11, "beta": 90.02, "gamma": 89.97}, "sites": [["Cu", "1a", 0, 0, 0], ["Cu", "1a", 0.4993, 0.8712, 0.3973], ["Zn", "1a", 0.0033, 0.2028, 0.4015], ["Zn", "1a", 0.4972, 0.265, 0.2067], ["Zn", "1a", 0.496, 0.4629, 0.5892], ["Zn", "1a", 0.4987, 0.6697, 0.0017], ["Zn", "1a", 0.9903, 0.4022, 0.7944], ["Zn", "1a", 0.9972, 0.7995, 0.598], ["In", "1a", 0.499, 0.0616, 0.7994], ["In", "1a", 0.9978, 0.5984, 0.1997], ["S", "1a", 0.3627, 0.9988, 0.0099], ["S", "1a", 0.3657, 0.4143, 0.7971], ["S", "1a", 0.3674, 0.7907, 0.5868], ["S", "1a", 0.3694, 0.1957, 0.3999], ["S", "1a", 0.3907, 0.6001, 0.2006], ["S", "1a", 0.8624, 0.88, 0.4077], ["S", "1a", 0.8675, 0.2478, 0.1984], ["S", "1a", 0.8677, 0.6714, 0.9895], ["S", "1a", 0.8672, 0.4698, 0.5974], ["S", "1a", 0.8913, 0.0678, 0.8014]], "relaxed_in": "r²SCAN", "starting_structure": "a calculated one from the Materials Project"}, "values": {"host_band_gap_eV": 2.18, "stable_charges": [0, -1], "transition_levels": [{"charges": "0/-1", "above_valence_band_eV": 0.14, "below_conduction_band_eV": 2.04, "kind": "shallow acceptor"}], "formation_energy_with_fermi_level_at_valence_band_top_eV": {"0": 0.94, "-1": 1.08}, "formation_energy_with_fermi_level_in_mid_gap_eV": -0.01, "growth_for_these_energies": {"favours_the_defect": "most", "chemical_potentials_from_elements_at_0_K_eV": {"Zn": -1.32, "In": -1.27}, "in_equilibrium_with": ["the phases into which the crystal would decompose, in its place", "solid ZnS from the Materials Project", "solid CuInS₂ from the Materials Project", "solid Cu₂InS₃ from Alexandria"]}, "opposite_growth": {"chemical_potentials_from_elements_at_0_K_eV": {"Zn": -0.81, "In": -0.25}, "in_equilibrium_with": ["the phases into which the crystal would decompose, in its place", "solid ZnS from the Materials Project", "solid InS from the Materials Project"], "adds_to_formation_energy_eV": 0.51}}, "ground_state": {"method": "r²SCAN", "program": "our DFT code", "energy_above_hull_meV_per_atom": 11, "magnetic_order": "none"}, "notes_on_the_results": {"notes": ["Aligned by the mean electrostatic potential, HSE06's valence-band top lies 0.68 eV below r²SCAN's, and its conduction-band bottom 0.17 eV above r²SCAN's, whose gap is 1.33 eV with the supercell's settings. Unless it is said below, a deep level stays put while those edges move, so its depth changes by that edge's shift.", "The level (0/−1) is shallow: no deeper state of its hole was found by a search that began in PBEsol, and a hydrogen-like model with a calculated band mass of 0.86 free-electron masses binds it by roughly 0.14 eV.", "At a charge of −1, it has 4 S at 2.34 to 2.39 Å, where In had 4 S at 2.46 to 2.50 Å.", "These energies put the crystal 11 meV per atom above its competing phases of other formulas, which is within the functional's error, so it is taken as level with them, which narrows the chemical potentials' range or fixes them.", "With the Fermi level at the valence-band top, the formation energy is 1.74 eV at a charge of +1. By these runs that charge is never stable, and in a larger cell the defect may not keep it.", "With the Fermi level less than 1.10 eV below the conduction-band bottom its energy is below zero, so it would form until it had pushed the Fermi level back."], "on_the_method": {"known_error": "This sort of defect wasn't checked systematically, but donors' levels deeper than 0.1 eV were 0.4 eV from measured ones on average, and anion vacancies' 0.6 eV; formation energies were 0.5 eV off for Schottky and Frenkel pairs, nearly all in halides, and a like calculation of neutral oxygen vacancies was 0.8 eV off."}}, "run_times": {"this_property": ["Our DFT code, r²SCAN single point (20 atoms, 24 k-points): 15 s on 4 vCPUs (AMD EPYC 9R45).", "Our DFT code, HSE06 single point (20 atoms, 36 k-points): 3.3 min on 32 vCPUs (AMD EPYC).", "Our DFT code, r²SCAN single point with band energies (20 atoms, 75 k-points, bands at 4 k-points): 21 s on 16 vCPUs (AMD EPYC).", "Our DFT code, r²SCAN DFPT Γ-point phonons, permittivity and Born charges with their ground state (20 atoms, 60 k-points, further k-points of its own for the field's response): 7.4 min on 16 vCPUs (AMD EPYC).", "pydefect, finite-size charge corrections, 10 runs: 2 to 3 s each on 4 vCPUs (AMD EPYC), summing to 21 s.", "Its runs, timed or not, include those on the perfect crystal, and any on an element, but not those behind its hull of competing phases."]}}